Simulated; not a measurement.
{"formula": "Al11O15N", "space_group": "P1", "property": "quasiparticle band gap", "method": {"name": "G₀W₀ from r²SCAN, without phonons or spin–orbit coupling", "program": "dft", "known_error": "In our tests on 11 crystals to which it gave over 7 eV, G₀W₀ from r²SCAN missed the measured band gap by 0.45 eV on average and by up to 0.9, and was too wide in all five oxides and too narrow in three of four fluorides."}, "notes": ["Whether the gap is direct is left open, since the calculated cell is nearly 2 copies of a smaller one, whose bands it folds together.", "Excitons absorb light below this gap: by some tens of meV in a covalent semiconductor, by up to several tenths of an eV in an oxide, and by 1 to 4 eV where molecular ions or separate groups, such as NO₂⁻ or VO₄³⁻, hold them.", "The DFT code gives the quasiparticle levels, and our own scripts extrapolate them in plane waves and k-points and interpolate them onto a denser mesh of k-points."], "values": {"band_gap_eV": 7.43, "gap_type": null, "least_direct_gap_eV": null, "numerical_error_eV": 0.07, "quasiparticle_weight_at_valence_top": 0.82, "quasiparticle_weight_at_conduction_bottom": 0.86, "gap_between_the_same_states_in_r²SCAN_eV": 5.05, "gap_between_the_same_states_with_bare_exchange_eV": 14.3}, "structure": {"cell": {"a": 5.58, "b": 5.642, "c": 7.872, "alpha": 89.85, "beta": 88.84, "gamma": 89.77}, "sites": [["Al", "1a", 0, 0, 0], ["Al", "1a", 0.0009, 0.4875, 0.0002], ["Al", "1a", 0.0145, 0.2455, 0.6168], ["Al", "1a", 0.0311, 0.7396, 0.3555], ["Al", "1a", 0.2668, 0.2421, 0.2382], ["Al", "1a", 0.2721, 0.7498, 0.7372], ["Al", "1a", 0.5007, 0.745, 0.1191], ["Al", "1a", 0.5196, 0.236, 0.8568], ["Al", "1a", 0.5343, 0.002, 0.4844], ["Al", "1a", 0.5328, 0.4884, 0.4743], ["Al", "1a", 0.7596, 0.7499, 0.738], ["O", "1a", 0.0163, 0.9745, 0.7453], ["O", "1a", 0.0171, 0.5157, 0.7461], ["O", "1a", 0.035, 0.4869, 0.2278], ["O", "1a", 0.0365, 0.9951, 0.2283], ["O", "1a", 0.242, 0.7405, 0.978], ["O", "1a", 0.2484, 0.2436, 0.9927], ["O", "1a", 0.2812, 0.2465, 0.4818], ["O", "1a", 0.283, 0.7342, 0.4968], ["O", "1a", 0.497, 0.4889, 0.245], ["O", "1a", 0.4975, 0.9958, 0.2508], ["O", "1a", 0.5161, 0.5079, 0.7297], ["O", "1a", 0.7531, 0.2488, 0.4987], ["O", "1a", 0.7619, 0.7383, 0.4896], ["O", "1a", 0.7754, 0.7425, 0.9853], ["O", "1a", 0.7877, 0.2458, 0.972], ["N", "1a", 0.5149, 0.9737, 0.727]], "relaxed_in": "r²SCAN", "starting_structure": "a calculated one from the Materials Project"}, "ground_state": {"method": "r²SCAN", "program": "dft", "energy_above_hull_meV_per_atom": 53, "band_gap_eV": 5.05, "magnetic_order": "none"}, "notes_on_the_results": {"notes": ["On 32 k-points, with the screening and the empty bands cut off at 100 eV, G₀W₀'s gap is an unconverged 7.01 eV. Extrapolating the mesh, from 8 and 32 points, changes that by −0.01 eV. Extrapolating the basis, by runs with harder PAW files and cutoffs of up to 260 eV on a coarser mesh, and by a remainder that is fitted to higher cutoffs in small cells, changes it by +0.43 eV. The numerical error is about ±0.07 eV, mostly from the basis."]}, "run_times": {"this_property": ["G₀W₀@r²SCAN quasiparticle energies with their ground state, 4 runs (27 atoms): from 8 s (2 k-points, 627 bands, 100 eV screening cutoff) to 31 s (2 k-points, 1,301 bands, 165 eV screening cutoff) on 4 vCPUs (AMD EPYC), summing to 85 s.", "G₀W₀@r²SCAN quasiparticle energies with their ground state, 2 runs (27 atoms): 34 s (2 k-points, 2,467 bands, 260 eV screening cutoff) and 47 s (32 k-points, 627 bands, 100 eV screening cutoff) on 16 vCPUs.", "r²SCAN single point with band energies (27 atoms, 36 k-points, bands at 12 k-points): 16 s on 4 vCPUs (Intel Xeon 6975P-C).", "Together these used 28 vCPU-minutes."]}}